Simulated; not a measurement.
{"formula": "NaAg2US4", "space_group": "I-4m2", "property": "altermagnetism and spin splitting", "method": {"name": "r²SCAN", "program": "dft", "known_error": "Its classing of a given order agreed with a second analysis for all 137 antiferromagnets in our tests, so it is as sure as the calculated order and structure."}, "notes": ["These values belong to the calculated collinear order, which may well not be the real one, and another order would have others.", "The values leave out spin–orbit coupling.", "The remaining notes are on the crystal's structure and ground state.", "A partly filled 5f shell has several states in r²SCAN, and a calculation can end in one that is up to 0.1 eV per atom above the lowest, with another gap and another ranking of the magnetic orders.", "The moments on uranium are the spins alone, without the orbital moment, which opposes the spin and is usually as large or larger. The real moments on uranium, and their order, may be quite different, or they may vanish.", "r²SCAN puts the filled 5f levels of uranium too high and the empty ones too low, which can close a gap.", "r²SCAN can give a metal moments that are too large, or that the real one lacks, and can choose the wrong order."], "caution": "The crystal's structure or ground state is in some doubt; see the notes after the results.", "structure": {"cell": {"a": 5.416, "c": 11.267}, "sites": [["Na", "2a", 0, 0, 0], ["Ag", "2b", 0, 0, 0.5], ["Ag", "2c", 0, 0.5, 0.25], ["U", "2d", 0, 0.5, 0.75], ["S", "4e", 0, 0, 0.2472], ["S", "4f", 0, 0.5, 0.5235]], "relaxed_in": "r²SCAN", "starting_structure": "a calculated one from the Alexandria database"}, "values": {"is_altermagnet": false, "largest_spin_moment_within_a_sphere_μB": 1.3}, "ground_state": {"method": "r²SCAN", "program": "dft", "energy_above_hull_meV_per_atom": 26, "magnetic_order": "antiferromagnetic", "kind_of_order_is_decided_in_this_method": false}, "notes_on_the_results": {"notes": ["In the calculated order, spins are parallel out to 5.42 Å, and opposed in all of the U–U pairs at 6.81 Å and in none at 7.66 Å. The real crystal's pattern can be another.", "It isn't an altermagnet, since a translation takes one spin's atoms to the other's, which makes the two spins' bands the same at every k-point. None of the orders that were searched is one.", "The remaining notes are on the crystal's structure and ground state.", "The magnetic order is undecided, since the lowest states are too close to rank with confidence.", "The ground state's bands, in r²SCAN, touch or overlap only slightly, and that functional can close a real gap.", "Spin–orbit coupling takes the ground state's density of states at the Fermi level from 0.08 to 0.13 per eV per atom."]}}